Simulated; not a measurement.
{"formula": "Co2Pd6Cu", "space_group": "Fmmm", "property": "plasma frequency and Fermi velocity", "method": {"name": "r²SCAN", "program": "The DFT code and BoltzTraP2 26.3.1", "known_error": "In our tests on 28 metals, its plasma frequencies missed the measured ones by 13% in the median and were mostly too high, most of all in the magnets Fe and FeSn, at 1.7 and 2.6 times the measured."}, "notes": ["BoltzTraP2 interpolated the bands from 790 irreducible k-points. The sums over the Fermi surface are at 300 K, without spin–orbit coupling. The plasma frequency is Drude's, unscreened. All electrons are taken to have one mean free path λ, which isn't calculated. Correlations that make electrons heavier are left out.", "These are the figures of the magnetic order that is given, and can change much with that order.", "The remaining notes are on the crystal's structure and ground state.", "r²SCAN puts the magnetic metals Cr, Fe and Co too low in energy beside many of their compounds, so one that has been made can seem unstable, most of all where that element is among its competing phases.", "r²SCAN can give a metal moments that are too large, or that the real one lacks, and can choose the wrong order."], "values": {"plasma_frequency_eV": 5.92, "rms_fermi_velocity_1e5_m_per_s": 6.21, "resistivity_times_mean_free_path_1e-16_ohm_m2": 10.1, "lowest_plasma_frequency_eV": 5.29, "highest_plasma_frequency_eV": 6.26, "resistivity_times_mean_free_path_along_best_axis_1e-16_ohm_m2": 9.01, "resistivity_times_mean_free_path_along_worst_axis_1e-16_ohm_m2": 13.3, "spin_polarisation_of_current_percent": 33}, "structure": {"cell": {"a": 3.877, "b": 11.151, "c": 11.578}, "sites": [["Co", "8i", 0, 0, 0.3344], ["Pd", "8h", 0, 0.3416, 0], ["Pd", "16m", 0, 0.1573, 0.1672], ["Cu", "4a", 0, 0, 0]], "relaxed_in": "r²SCAN", "starting_structure": "a calculated one from the Alexandria database"}, "ground_state": {"method": "r²SCAN", "program": "dft", "energy_above_hull_meV_per_atom": 5, "magnetic_order": "ferromagnetic"}, "notes_on_the_results": {"notes": ["The plasma frequency is 6.26 eV along c, 6.15 along a and 5.29 along b, with a root mean square of 5.92.", "The resistivity times λ is 9.01 × 10⁻¹⁶ Ω m² along a, 9.03 along c and 13.3 along b, with a harmonic mean of 10.1.", "The mean plasma frequency is 4.83 eV for the majority spin and 3.42 eV for the minority spin, which add in squares. In these sums the two spins have 0.18 and 0.31 states per eV and atom, with root-mean-square velocities of 8.42 and 4.50 × 10⁵ m/s. With one relaxation time, the current's spin polarisation is 33%, in favour of the majority spin."]}, "run_times": {"this_property": ["r²SCAN single point with band energies, 6 runs (9 atoms, 1,296 k-points, spin-polarised): from 38 s (bands at 259 k-points) to 62 s (bands at 121 k-points) on 16 vCPUs (AMD EPYC), summing to 5.2 min.", "BoltzTraP2, band interpolation and Boltzmann transport, 3 runs (9 atoms): from 27 s (13 bands, 259 irreducible k-points) to 31 s (14 bands, 790 irreducible k-points) on 4 vCPUs (AMD EPYC), summing to 86 s.", "Together these used 89 vCPU-minutes."]}}